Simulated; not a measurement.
{"formula": "Zr3Te", "space_group": "P4_2/n", "property": "Bader charges", "method": {"name": "r²SCAN, with Bader's analysis of the density", "program": "our DFT code", "known_error": "In our tests on over 100 crystals, our DFT code's and VASP's mean charges of an element differed by 0.01 e in the median, and by about 0.3 e at most, in perchlorates, where our DFT code's match a calculation with all the electrons."}, "notes": ["Sites are numbered by element in the order of the structure's list, and are given only where an element's atoms differ by 0.05 e or more.", "A Bader charge is not an oxidation state: in a salt it's usually smaller, and in an alloy it also counts how the atoms share the space.", "Our own script averages the atoms' charges, and gives any maximum of the density on a bond between two like atoms of a non-metal or metalloid to those atoms.", "Electrons between the atoms, as in an electride, count as an atom's unless the density has a maximum there.", "The values leave out spin–orbit coupling."], "caution": "The crystal's structure or ground state is in some doubt; see the notes after the results.", "values": {"mean_charges_e": {"Zr": 0.6, "Te": -1.79}, "charges_of_unlike_sites_e": {"Zr1": 0.51, "Zr2": 0.71, "Zr3": 0.56}, "mean_basin_volumes_Å3": {"Zr": 20.6, "Te": 29.7}}, "structure": {"origin_choice": 2, "cell": {"a": 11.282, "c": 5.756}, "sites": [["Zr", "8g", 0.0354, 0.5643, 0.238], ["Zr", "8g", 0.1038, 0.2268, 0.0415], ["Zr", "8g", 0.1495, 0.6671, 0.7056], ["Te", "8g", 0.0454, 0.2144, 0.5423]], "relaxed_in": "r²SCAN", "starting_structure": "a calculated one from the Alexandria database"}, "ground_state": {"method": "r²SCAN", "program": "our DFT code", "energy_above_hull_meV_per_atom": 13, "magnetic_order": "none"}, "notes_on_the_results": {"notes": ["The remaining notes are on the crystal's structure and ground state.", "The crystal lies 13 meV per atom above another structure of this formula, one from the Materials Project in space group I-4."]}, "run_times": {"this_property": ["Our DFT code, r²SCAN single point with Bader charges (32 atoms, 160 k-points): 64 s on 16 vCPUs (AMD EPYC)."]}}